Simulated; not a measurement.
{"formula": "B4C", "space_group": "Cm", "property": "the cohesive energy", "method": {"name": "diffusion Monte Carlo on cohesion, starting from the crystal as relaxed in r²SCAN", "program": "QMCPACK 4.4.0; Quantum ESPRESSO 7.5", "as_run": ["QMCPACK calculated the energy by diffusion Monte Carlo, with the nodes of LDA's orbitals, for the structure that r²SCAN relaxed, and moved no atom."], "by_quantity": ["cohesive energy: diffusion Monte Carlo"], "in_general": "Fixed-node diffusion Monte Carlo on LDA's orbitals with ccECP pseudopotentials, extrapolated from two supercells and two time steps, without vibrations or spin–orbit coupling. In our tests this set-up missed twelve simple crystals' measurements without zero-point energy (Goldzak et al., 2022) by 0.05 eV per atom on average and 0.12 at most. r²SCAN's average was 0.06. This set-up missed some compounds of Ti or later groups' metals by up to 0.8. Quantum ESPRESSO gives the crystal's orbitals and size corrections, and QMCPACK its energy. The free atoms are QMCPACK's on PySCF's orbitals, or PySCF's alone for H, Li, Be, Na and Mg. Our own scripts extrapolate the energies.", "caveats": ["The error is that of the walks' statistics and of the extrapolation from two supercells to an endless crystal, with an allowance for the fixed nodes and the pseudopotentials. That allowance, 0.06 eV per atom, mostly cancels between two forms of one formula. But a run scatters by about 0.02, or about its statistical error where that is larger, and such scatter doesn't cancel.", "Real boron carbide has mostly B₁₁C icosahedra and C–B–C chains, and is rhombohedral because the C takes different places in different icosahedra. In this ordered monoclinic model it always takes the same."]}, "notes": ["QMCPACK calculated the energy by diffusion Monte Carlo, with the nodes of LDA's orbitals, for the structure that r²SCAN relaxed, and moved no atom.", "The error is that of the walks' statistics and of the extrapolation from two supercells to an endless crystal, with an allowance for the fixed nodes and the pseudopotentials. That allowance, 0.06 eV per atom, mostly cancels between two forms of one formula. But a run scatters by about 0.02, or about its statistical error where that is larger, and such scatter doesn't cancel. The statistical error is a chosen aim, which longer walks would lower."], "values": {"cohesive_energy_by_diffusion_Monte_Carlo_in_eV_per_atom": 6.48, "correction_by_diffusion_Monte_Carlo_to_the_cohesive_energy_in_eV_per_atom": -0.12}, "structure": {"cell": {"a": 8.753, "b": 5.594, "c": 5.045, "beta": 118.8}, "sites": [["B", "2a", 0, 0, 0], ["B", "2a", 0.1852, 0, 0.6568], ["B", "2a", 0.3834, 0, 0.6312], ["B", "2a", 0.6939, 0, 0.8083], ["B", "4b", 0.0249, 0.1625, 0.324], ["B", "4b", 0.1327, 0.2568, 0.1185], ["B", "4b", 0.2509, 0.2543, 0.5141], ["B", "4b", 0.3566, 0.161, 0.304], ["C", "2a", 0.1965, 0, 0.9944], ["C", "2a", 0.5729, 0, 0.9232], ["C", "2a", 0.8177, 0, 0.701]], "relaxed_in": "r²SCAN", "starting_structure": "a calculated one from the Materials Project"}, "notes_on_the_results": {"notes": ["Cohesive energy by diffusion Monte Carlo: 6.48 ± 0.07 eV per atom, from free atoms with the same pseudopotentials, without zero-point motion.", "r²SCAN itself gives 6.60 eV per atom, so the correction by diffusion Monte Carlo is −0.12 ± 0.07.", "The walks were in supercells of 15 and 90 atoms at a time step of 0.025 Ha⁻¹, and in the smaller at 0.05 too. Their cohesive energies were first corrected in LDA, by −0.071 and +0.002 eV per atom for their k-points, and by −0.543 and −0.090 for their size, after Kwee, Zhang and Krakauer (2008). The extrapolation to an endless crystal then changes the larger's by +0.006, and that to no time step by −0.005. The walks' statistics alone give an error of 0.013."], "on_the_method": {"uncertainty_of_the_calculation": {"cohesive energy": "0.07 eV per atom"}}}, "run_times": {"this_calculation": ["Quantum ESPRESSO, LDA ground states without and with the KZK finite-size correction (15 atoms, 96 k-points, 240 Ry cutoff): 78 s on 16 vCPUs (AMD EPYC)."]}}